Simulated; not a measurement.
{"formula": "Cd3O2Cl2", "space_group": "P2_1/c", "property": "spin–orbit splittings at the band edges", "method": {"name": "r²SCAN with spin–orbit coupling", "program": "dft", "known_error": "In our tests on 11 semiconductors with no atom heavier than tellurium, r²SCAN's split-off energies were typically 5% under the measured ones (in Carrier and Wei, arXiv:cond-mat/0403409), while its gaps are usually too narrow, and its spin splittings have had only one test against measurement (Sakano et al., arXiv:1205.3005)."}, "notes": ["The bands, and so the gap, were made self-consistent with spin–orbit coupling, with no atom moved.", "The crystal has an inversion, which with time reversal keeps every level twofold, so no band's spins are split.", "Coordinates of k are in the reciprocal axes of the conventional cell.", "The remaining notes are on the crystal's structure and ground state.", "The gap of an oxide of Zn, Cd, In or tetravalent Sn in r²SCAN is often half the real one."], "values": {"r²SCAN_gap_without_the_coupling_eV": 1.78, "r²SCAN_gap_with_the_coupling_eV": 1.78, "valence_top_at": "near k = (0.5, 0.33, 0)", "conduction_bottom_at": "Γ", "valence_spin_splitting_meV": 0, "valence_spin_splitting_coefficient_α_eV_Å": 0, "conduction_spin_splitting_meV": 0, "conduction_spin_splitting_coefficient_α_eV_Å": 0}, "structure": {"cell": {"a": 6.403, "b": 6.725, "c": 6.69, "beta": 115.81}, "sites": [["Cd", "2a", 0, 0, 0], ["Cd", "4e", 0.4126, 0.1281, 0.7718], ["O", "4e", 0.3324, 0.1132, 0.0636], ["Cl", "4e", 0.1923, 0.6346, 0.9332]], "relaxed_in": "r²SCAN", "starting_structure": "a calculated one from the Materials Project"}, "ground_state": {"method": "r²SCAN", "program": "dft", "energy_above_hull_meV_per_atom": 0, "magnetic_order": "none"}, "notes_on_the_results": {"notes": ["Without the coupling, neither edge is a threefold level that lies clear of the other bands, so no split-off energy is given."]}, "run_times": {"this_property": ["r²SCAN+SOC single point with band energies (14 atoms, 36 k-points, with a search for the band edges over many further k-points): 15 s on 16 vCPUs (AMD EPYC)."]}}